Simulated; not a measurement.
{"formula": "BaAgMgF7", "space_group": "P2_1/c", "property": "altermagnetism and spin splitting", "method": {"name": "r²SCAN", "program": "dft", "known_error": "Its classing of a given order agreed with a second analysis for all 137 antiferromagnets in our tests, so it is as sure as the calculated order and structure."}, "notes": ["These values belong to the calculated collinear order, which may well not be the real one, and another order would have others.", "The remaining notes are on the crystal's structure and ground state.", "r²SCAN can choose the wrong magnetic order, or give one to a crystal that really has none."], "caution": "The crystal's structure or ground state is in some doubt; see the notes after the results.", "structure": {"cell": {"a": 5.609, "b": 10, "c": 9.74, "beta": 92.91}, "sites": [["Ag", "4e", 0.1937, 0.1107, 0.3167], ["Ba", "4e", 0.2677, 0.6779, 0.4973], ["Mg", "4e", 0.3084, 0.1074, 0.6921], ["F", "4e", 0.0214, 0.2119, 0.7529], ["F", "4e", 0.103, 0.0403, 0.1246], ["F", "4e", 0.1351, 0.5493, 0.1205], ["F", "4e", 0.2558, 0.2002, 0.5103], ["F", "4e", 0.3752, 0.561, 0.8778], ["F", "4e", 0.3979, 0.0374, 0.8687], ["F", "4e", 0.4872, 0.2198, 0.2524]], "relaxed_in": "r²SCAN", "starting_structure": "a calculated one from the Materials Project"}, "values": {"is_altermagnet": false, "largest_spin_moment_within_a_sphere_μB": 0.95, "best_other_order_less_best_altermagnet_meV_per_magnetic_atom": -4.3}, "ground_state": {"method": "r²SCAN", "program": "dft", "energy_above_hull_meV_per_atom": 31, "magnetic_order": "antiferromagnetic"}, "notes_on_the_results": {"notes": ["In the calculated order, spins are opposed in all of the Ag–Ag pairs at 4.81 Å and in all at 5.31 Å. The real crystal's pattern can be another.", "It isn't an altermagnet, since an inversion takes one spin's atoms to the other's, which makes the two spins' bands the same at every k-point. Of the orders that were searched, the best altermagnet lies 4.3 meV per Ag higher. That compares the best order of each sort on the structure and k-points of the search's rougher runs, and so leaves out what each gains by relaxing.", "The remaining notes are on the crystal's structure and ground state.", "Without a U, the gap in r²SCAN of a compound with moments on an open d shell can be several times too narrow."]}}